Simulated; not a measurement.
{"formula": "RbTl2ScBr6", "space_group": "R-3", "property": "effective masses", "method": {"name": "r²SCAN+rVV10 without spin–orbit coupling or phonons, as the bare bands' conductivity masses, averaged over each edge's carriers at 300 K", "program": "The DFT code and BoltzTraP2 26.3.1"}, "notes": ["A carrier's mass is the harmonic mean over directions.", "The distance to the next band is the least at one k-point, among the states within 0.1 eV of the edge.", "Spin–orbit coupling on its heavy atoms can change the masses markedly.", "Coordinates of k are in the reciprocal axes of the conventional cell.", "The remaining notes are on the crystal's structure and ground state.", "The gap of a halide in r²SCAN+rVV10 is typically 25 to 35% too narrow, by our tests."], "caution": "Some of these results are doubtful; see the notes after them.", "structure": {"cell": {"a": 8.385, "c": 17.606}, "sites": [["Rb", "3a", 0, 0, 0], ["Tl", "6c", 0, 0, 0.269], ["Sc", "3b", 0, 0, 0.5], ["Br", "18f", 0.0306, 0.2711, 0.5871]], "relaxed_in": "r²SCAN+rVV10", "starting_structure": "a calculated one from the Alexandria database"}, "values": {"electron_mass_mₑ": 3.7, "electron_masses_by_direction_mₑ": {"in the ab plane": 4.2, "along c": 3.0}, "electron_density_of_states_mass_mₑ": 6.3, "effective_density_of_conduction_states_at_300_K_per_cm3": 4e+20, "conduction_bottom_at": "Γ", "distance_to_the_next_conduction_band_eV": 0.0, "hole_mass_mₑ": 2.4, "hole_masses_by_direction_mₑ": {"in the ab plane": 1.7, "along c": 10}, "hole_density_of_states_mass_mₑ": 3.1, "effective_density_of_valence_states_at_300_K_per_cm3": 1.4e+20, "valence_top_at": "zone-boundary point k = (0, 0, 1.5)", "distance_to_the_next_valence_band_eV": 0.17}, "ground_state": {"method": "r²SCAN+rVV10", "program": "dft", "energy_above_hull_meV_per_atom": 45, "magnetic_order": "none"}, "notes_on_the_results": {"notes": ["Two bands meet at the conduction bottom, to within 5 meV.", "HSE06 puts the conduction bottom at zone-boundary point k = (0, 0, 1.5), so the electrons' masses may differ from these.", "The remaining notes are on the crystal's structure and ground state.", "The crystal's relaxation began in space group R3 with 10 atoms in the primitive cell, and ended within 0.03 Å of the higher symmetry of space group R-3."], "on_the_method": {"known_error": "We have no test on bands as narrow as its electrons', whose masses depend strongly on the functional, and whose real carriers often hop as small polarons."}}, "run_times": {"this_property": ["r²SCAN+rVV10 single point with band energies (10 atoms, 3×3×3 k-mesh, bands at 30 k-points): 16 s on 4 vCPUs (Intel Xeon).", "r²SCAN+rVV10 single point with band energies, 4 runs (10 atoms, 3×3×3 k-mesh): from 6 s (bands at 112 k-points) to 15 s (bands at 320 k-points) on 16 vCPUs, summing to 47 s.", "BoltzTraP2, band interpolation and Boltzmann transport (10 atoms, 6 bands, 334 irreducible k-points): 3 s on 4 vCPUs (AMD EPYC).", "Together these used 14 vCPU-minutes."]}}